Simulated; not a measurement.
{"series": "Competing phases: rutile TiO₂ with 4 M for Ti and 1 Ti vacancy in 16 formula units, in the lowest arrangement found, stress-free", "what_changes": "M", "about": "These values are gathered from the members' own records, and the series may have further members that aren't given here. A pair of members is compared in the methods that have both. The methods disagree on it if two put it in opposite orders, each by more than any stated margin, and it's otherwise too close to tell if one is within that margin. Signs are counted likewise. A percentage is null where the mean size is within the margin. Agreement between methods doesn't show that they're right.", "quantities": [{"quantity": "the anatase phase's energy over the rutile one's, in meV per formula unit", "methods_and_checks": ["DFT in VASP at 0 K, in small ordered cells, from structures that the learned potential PET-MAD proposed. Each functional has its own relaxations, but for HSE06, which is on the r²SCAN+rVV10 structures. Of the checks against measurements that bear on such cells, r²SCAN+rVV10 passed none and missed 1, as the members' records say. A doped cell is one arrangement in one shape of cell, either of which can decide the sign of a change. Every method here puts undoped anatase, brookite and α-PbO₂-type TiO₂ below rutile, though all three are measured to lie above it."], "members": [{"member": "P", "note": "As the cell repeats, its added P atoms form endless sheets of sites under 4.7 Å apart. The anatase cell ends in another form in the LDA than in r²SCAN+rVV10 and PBEsol, so their values are for different structures, in which some distances differ by about 0.9 Å or more, even at one volume.", "r²SCAN+rVV10": 24.5, "PBEsol": -16.9, "LDA": 17.1, "HSE06": -48.0}, {"member": "Sb", "note": "As the cell repeats, its added Sb atoms form endless rows of sites under 4.7 Å apart. ", "r²SCAN+rVV10": 111.8, "PBEsol": 48.1, "LDA": 83.4, "HSE06": 30.2}, {"member": "Ta", "note": "As the cell repeats, its added Ta atoms form an endless network of sites under 4.7 Å apart. ", "r²SCAN+rVV10": 21.9, "PBEsol": -29.3, "LDA": -0.5, "HSE06": -59.1}, {"member": "V", "r²SCAN+rVV10": -17.0, "PBEsol": -70.0, "LDA": -42.2, "HSE06": -95.6}], "agreement": {"margin": 1.5, "all methods": {"on_each_member's_sign": {"agree": 2, "disagree": 2}, "on_each_pair's_order": {"agree": 6, "disagree": 0}}, "PBEsol against r²SCAN+rVV10": {"on_each_member's_sign": {"agree": 2, "disagree": 2}, "on_each_pair's_order": {"agree": 6, "disagree": 0}, "mean_difference": -52.3, "mean_absolute_difference_as_percent_of_the_mean_size": 119.5, "mean_absolute_difference_in_changes_between_members_as_percent_of_their_mean_size": 17.7}, "LDA against r²SCAN+rVV10": {"on_each_member's_sign": {"agree": 3, "disagree": 0, "too_close_to_tell": 1}, "on_each_pair's_order": {"agree": 6, "disagree": 0}, "mean_difference": -20.8, "mean_absolute_difference_as_percent_of_the_mean_size": 47.6, "mean_absolute_difference_in_changes_between_members_as_percent_of_their_mean_size": 16.9}, "HSE06 against r²SCAN+rVV10": {"on_each_member's_sign": {"agree": 2, "disagree": 2}, "on_each_pair's_order": {"agree": 6, "disagree": 0}, "mean_difference": -78.4, "mean_absolute_difference_as_percent_of_the_mean_size": 179.1, "mean_absolute_difference_in_changes_between_members_as_percent_of_their_mean_size": 7.6}}}, {"quantity": "the α-PbO₂-type phase's energy over the rutile one's, in meV per formula unit", "methods_and_checks": ["DFT in VASP at 0 K, in small ordered cells, from structures that the learned potential PET-MAD proposed. Each functional has its own relaxations, but for HSE06, which is on the r²SCAN+rVV10 structures. Of the checks against measurements that bear on such cells, r²SCAN+rVV10 passed none and missed 1, as the members' records say. A doped cell is one arrangement in one shape of cell, either of which can decide the sign of a change. Every method here puts undoped anatase, brookite and α-PbO₂-type TiO₂ below rutile, though all three are measured to lie above it."], "members": [{"member": "P", "note": "As the cell repeats, its added P atoms form endless sheets of sites under 4.7 Å apart. The α-PbO₂-type cell is partly rebuilt, since its framework has 7 bonds that the ideal phase lacks.", "r²SCAN+rVV10": -78.3, "PBEsol": -54.0, "LDA": -77.2, "HSE06": -43.9}, {"member": "Sb", "note": "As the cell repeats, its added Sb atoms form endless rows of sites under 4.7 Å apart. ", "r²SCAN+rVV10": 17.3, "PBEsol": 16.1, "LDA": 10.8, "HSE06": 30.5}, {"member": "Ta", "note": "As the cell repeats, its added Ta atoms form an endless network of sites under 4.7 Å apart. ", "r²SCAN+rVV10": -10.9, "PBEsol": -7.0, "LDA": -13.3, "HSE06": 3.0}, {"member": "V", "r²SCAN+rVV10": -21.6, "PBEsol": -19.6, "LDA": -25.0, "HSE06": -2.7}], "agreement": {"margin": 1.5, "all methods": {"on_each_member's_sign": {"agree": 3, "disagree": 1}, "on_each_pair's_order": {"agree": 6, "disagree": 0}}, "PBEsol against r²SCAN+rVV10": {"on_each_member's_sign": {"agree": 4, "disagree": 0}, "on_each_pair's_order": {"agree": 6, "disagree": 0}, "mean_difference": 7.25, "mean_absolute_difference_as_percent_of_the_mean_size": 24.5, "mean_absolute_difference_in_changes_between_members_as_percent_of_their_mean_size": 26.4}, "LDA against r²SCAN+rVV10": {"on_each_member's_sign": {"agree": 4, "disagree": 0}, "on_each_pair's_order": {"agree": 6, "disagree": 0}, "mean_difference": -2.8, "mean_absolute_difference_as_percent_of_the_mean_size": 10.5, "mean_absolute_difference_in_changes_between_members_as_percent_of_their_mean_size": 8.0}, "HSE06 against r²SCAN+rVV10": {"on_each_member's_sign": {"agree": 3, "disagree": 1}, "on_each_pair's_order": {"agree": 6, "disagree": 0}, "mean_difference": 20.1, "mean_absolute_difference_as_percent_of_the_mean_size": 62.8, "mean_absolute_difference_in_changes_between_members_as_percent_of_their_mean_size": 23.1}}}]}